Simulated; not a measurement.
{"formula": "Ir2ZnSn2", "space_group": "P-3m1", "property": "band gap", "method": {"name": "HSE06, without phonons or spin–orbit coupling", "program": "dft", "known_error": "In our tests HSE06 closed several narrow gaps, of up to 0.3 eV, and an optical one of 0.75 eV. A zero can also be false where the real crystal has a lower symmetry."}, "values": {"band_gap_eV": 0.0, "band_gap_with_spin_orbit_eV": null}, "structure": {"cell": {"a": 4.361, "c": 5.489}, "sites": [["Ir", "2d", "1/3", "2/3", 0.167], ["Zn", "1a", 0, 0, 0], ["Sn", "2d", "1/3", "2/3", 0.6618]], "relaxed_in": "r²SCAN", "starting_structure": "a calculated one from the Alexandria database"}, "ground_state": {"method": "r²SCAN", "program": "dft", "energy_above_hull_meV_per_atom": 47, "band_gap_eV": 0.0, "band_gap_with_spin_orbit_eV": 0.0, "magnetic_order": "none"}, "notes_on_the_results": {"notes": ["HSE06 with spin–orbit coupling wasn't run, since so plain a metal would have no gap with it either."]}, "run_times": {"this_property": ["HSE06 single point with band energies (5 atoms, 144 k-points, bands at 2 k-points): 17 s on 16 vCPUs (AMD EPYC)."]}}